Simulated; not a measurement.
{"subject": "2H-MoSe₂ with Ta on 4.17% of the Mo sites (6.7×10²⁰ cm⁻³)", "series": ["Dopants on 4.17% of the Mo sites of 2H-MoSe₂ (6.7×10²⁰ cm⁻³)", "Ta on Mo in 2H-MoSe₂"], "host": {"name": "2H-MoSe₂", "space_group": "P6_3/mmc", "conventional_vectors_ang": {"a": [3.305, 0.0, 0.0], "b": [-1.653, 2.863, 0.0], "c": [0.0, 0.0, 13.093]}, "about": "Its lattice was relaxed beforehand in our DFT code, with r²SCAN+rVV10. It's the bulk layered crystal, and not a monolayer. Where the cell has several layers, only one holds a dopant.", "conduction_edge_at": "0.54 of the way from Γ to K", "valence_edge_at": "Γ"}, "cell": {"about": "One neutral dopant in a periodic cell with the undoped lattice, so the dopants form an ordered array, all of them substitutional, with no pairs, clusters or compensating defects. It doesn't show whether so much can be dissolved, or how much of it would be active in a real sample. In particular, one neutral dopant can't form a negative DX centre by taking another's electron.", "formula": "Mo23Se48Ta", "nearest_dopants_apart_ang": 11.4, "vectors_ang": [[9.916, -5.725, 0.0], [0.0, -11.45, 0.0], [0.0, 0.0, -13.093]]}, "structure": {"method": "r²SCAN+rVV10 in VASP 6.6.1 (our patched build), on a k-mesh of 3×3×3, through Γ, with our own optimiser. PBEsol first relaxed 6 starts with no symmetry in a cell of 72 atoms: the dopant on its site, with its neighbours moved out or in, with a bond broken in either of two ways, and shaken. r²SCAN+rVV10 then relaxed the lowest few there, each with the symmetry that it nearly had, and the best once more with no symmetry and a bond stretched. A form with less symmetry is taken only if it's lower by about 0.03 eV. In r²SCAN+rVV10, a dopant whose valence differs from the replaced atom's began with a moment, and unless one is given lost it, or was lower without it. A hybrid's own relaxation, which wasn't run, might trap a carrier that this leaves free.", "site": "Mo site, beside 6 Se", "point_group": "-6m2", "keeps_the_site's_symmetry": true, "dopant's_move_ang": 0.0, "bonds_ang": ["Se 2.562", "Se 2.562", "Se 2.562", "Se 2.562", "Se 2.562", "Se 2.562"], "the_replaced_atom's_bonds_ang": ["Se 2.530", "Se 2.530", "Se 2.530", "Se 2.530", "Se 2.530", "Se 2.530"], "atoms_near_the_dopant_ang": ["Ta 0.000 0.000 0.000", "Se 1.681 -0.971 1.672", "Se 1.681 -0.971 -1.672", "Se -1.681 -0.970 1.672", "Se -1.681 -0.970 -1.672", "Se 0.000 1.941 1.672", "Se 0.000 1.941 -1.672", "Mo 1.667 -2.879 0.000", "Mo 1.660 2.883 0.000", "Mo 3.326 -0.004 0.000", "Mo -3.326 -0.004 0.000", "Mo -1.667 -2.879 0.000", "Mo -1.660 2.883 0.000", "Se 3.302 1.906 1.655", "Se 3.302 1.906 -1.655", "Se -3.302 1.906 1.655", "Se -3.302 1.906 -1.655", "Se 0.000 -3.812 1.655", "Se 0.000 -3.812 -1.655"]}, "lattice_strain": {"method": "r²SCAN+rVV10 in VASP 6.6.1 (our patched build): the doped cell's stress, less the undoped cell's and corrected for the plane waves' cutoff and the forces left on its atoms, over the host's stiffness. This is the strain that would free the cell, to first order, averaged over the dopant's orientations. It includes the free carriers' own effect. The bands below are at the undoped lattice, and the gap's further change is the undoped host's under this strain, in r²SCAN+rVV10.", "known_error": "Against measured lattices, for 17 dopants in Si, Ge, diamond, GaAs, GaSb and two oxides, the median error in the strain over the dopants' density was 0.25 Å³, or 9%, with every sign right, which passed our check. In those oxides, Nb's in SrTiO₃ was 1% too large, and Sn's in In₂O₃ 37% too small. It has no layered host. ", "mean_linear_strain_percent": -0.028, "by_axis_percent": {"across c": 0.321, "along c": -0.726}, "linear_strain_over_the_dopants'_density_ang3": -0.41, "gap's_further_change_eV": -0.042}, "bands": {"method": "Each method is a self-consistent run in VASP 6.6.1 (our patched build) on the structure above, with a Gaussian smearing of 0.08 eV and no spin–orbit coupling. Our own script unfolds its orbitals by projecting them on the host's Bloch states. A doped cell's band edge is where most of the weight of the host's edge state has gone, so the dopant's own states may lie in the gap beyond it. Where the dopant splits degenerate states, an edge or valley is the mean of those that fold onto one k-point of the cell. Changes are from the same cell with no dopant, and an edge's own shift is against the mean potential at the cores of the host's atoms beyond the dopant's neighbours. A share on an atom is that of the weight within all the atoms' spheres. Carriers count as free where over half of their orbital (or 35%, if that gives a whole number of them) lies on the host's few states nearest the edge, or nearly all on its nearest dozen, and the edge itself holds some. Two filled orbitals that share one such state evenly count as one. The plane waves reach 330 eV, with the PAW files Mo_sv, Se_GW and Ta_pv. The undoped host's Fermi surface for that many carriers comes from fine k-meshes of its primitive cell, in the same method, at 0 K, and gives the rigid bands' values. The unfolded band's shift and slope at 4 pairs of k-points then give the values with the dopant, and those with the same carriers in a uniform background in its place. Those points lie away from the array's Bragg planes, on HSE06's surface for the nearest of 0.5, 1, 2 or 3 carriers in the cell. An ordered array also slows an orbital just by mixing in the host's states that it folds nearby, as a random alloy wouldn't. So the slope is divided by that which the same mixture of up to 14 of the nearest would have in the rigid bands. The Fermi level and the edges keep the array's repulsion between those states, except among nearly level ones, whose mean is taken. The optical mass is ne²/ε₀ωp², with ωp unscreened, so a measured plasma edge lies lower by about √ε∞. It has no enhancement by phonons. None of these functionals has the carriers' dynamical screening, which narrows a real doped crystal's gap, and only the hybrid has part of their exchange.", "known_error": "The masses missed our check against measured plasma energies: for 10 pairs of host and dopant, HSE06's median error was 32%, and the meta-GGAs' 19 to 34%. In HSE06, Mo in In₂O₃ got no mass, and counts as a miss. P in Ge was within 1%, Sn in In₂O₃ about 10% too light, C in GaAs 45% too heavy, and Nb in SrTiO₃ 65% too light. Two labs' masses for Al in ZnO themselves differ by a factor of 1.8. The rise of the absorption edge, or of the Fermi level over the valence edge, missed our check: for 10 donors in oxides and GaN, HSE06's was always above the measured one, by a median of 0.24 eV, or 82%, and the meta-GGAs' by 0.23 to 0.29 eV. It had the right order in 39 of the 41 pairs of one lab's samples that differ by over 0.05 eV. The gap's narrowing by carriers missed our check: for Si in β-Ga₂O₃ and Zn in GaAs, HSE06 gave only about 12% of that inferred from measurements, and the meta-GGAs about 5%. In our tests on F in ZnO and Al in Si, a cutoff of 620 eV with finer grids moved the meta-GGAs' change of gap, Fermi level and mass by at most 1%. For Al in 54 atoms of Si, a finer k-mesh moved HSE06's by 3%, 1% and under 1%. The array's shape matters. For 147 dopants in two shapes of cell, scaled to one concentration, r²SCAN's change of gap differed by a median of 0.012 eV (28% of it), and for one in ten by over 0.04 eV, or more than its own size. Between two shapes of cell, for 120 donors and acceptors in r²SCAN, the dopant's effect on the Fermi level differed by a median of 0.006 eV (2% of its depth), and for one in ten by over 0.04 eV (9%). Its effect on the mass differed by under 4% of the mass for nine in ten. ", "HSE06, a screened hybrid": {"k_mesh": "2×2×2, shifted off Γ", "spin": "It was run without spin.", "outcome": "Each dopant gives 1 free hole to the host's valence band, or 6.7×10²⁰ cm⁻³.", "undoped_gap_eV": 1.388, "gap_change_eV": -0.061, "conduction_edge": {"shift_eV": 0.038, "weight_kept_percent": 98, "on_the_dopant_percent": 0.4}, "valence_edge": {"shift_eV": 0.099, "weight_kept_percent": 96, "on_the_dopant_percent": 2.5}, "next_valleys": [{"band": "conduction", "at": "0.25 of the way from K to H", "from_the_edge_when_undoped_eV": 0.17, "change_eV": 0.009}, {"band": "valence", "at": "K", "from_the_edge_when_undoped_eV": 0.272, "change_eV": -0.038}], "free_holes": {"with_the_dopant": {"fermi_level_below_the_valence_edge_eV": 0.275, "fermi_level_below_the_conduction_edge_eV": 1.602, "optical_mass_in_electron_masses": 0.918, "unscreened_plasma_energy_eV": 1.01}, "undoped_in_a_uniform_background": {"gap_change_eV": -0.033, "fermi_level_below_the_valence_edge_eV": 0.32, "optical_mass_in_electron_masses": 0.861, "unscreened_plasma_energy_eV": 1.04}, "undoped_with_rigid_bands": {"fermi_level_below_the_valence_edge_eV": 0.303, "optical_mass_in_electron_masses": 0.887, "optical_mass_by_axis": {"across c": 0.805, "along c": 1.12}, "unscreened_plasma_energy_eV": 1.02, "states_at_the_fermi_level_per_eV_cm3": 5e+21}}, "band_at_the_fermi_surface": {"slope_over_the_undoped_band's": 0.97, "at_each_pair_of_k_points": [0.97, 0.97, 0.97, 0.97], "with_only_the_seven_nearest_put_down_to_the_array": 0.92, "with_the_array's_own_slowing": 0.88, "weight_kept_percent": 80, "on_the_dopant_percent": 5.1, "mostly_in_its_shell": "d", "on_the_replaced_atom_when_undoped_percent": 3.2}}, "r²SCAN, a meta-GGA": {"k_mesh": "5×5×5, through Γ", "spin": "It was run without spin.", "outcome": "Each dopant gives 1 free hole to the host's valence band, or 6.7×10²⁰ cm⁻³.", "undoped_gap_eV": 0.998, "gap_change_eV": -0.027, "conduction_edge": {"shift_eV": 0.035, "weight_kept_percent": 97, "on_the_dopant_percent": 0.4}, "valence_edge": {"shift_eV": 0.062, "weight_kept_percent": 96, "on_the_dopant_percent": 2.6}, "next_valleys": [{"band": "conduction", "at": "0.25 of the way from K to H", "from_the_edge_when_undoped_eV": 0.179, "change_eV": 0.011}, {"band": "valence", "at": "K", "from_the_edge_when_undoped_eV": 0.323, "change_eV": -0.072}], "free_holes": {"with_the_dopant": {"fermi_level_below_the_valence_edge_eV": 0.242, "fermi_level_below_the_conduction_edge_eV": 1.213, "optical_mass_in_electron_masses": 1.05, "unscreened_plasma_energy_eV": 0.938}, "undoped_in_a_uniform_background": {"gap_change_eV": 0.009, "fermi_level_below_the_valence_edge_eV": 0.285, "optical_mass_in_electron_masses": 0.982, "unscreened_plasma_energy_eV": 0.972}, "undoped_with_rigid_bands": {"fermi_level_below_the_valence_edge_eV": 0.287, "optical_mass_in_electron_masses": 0.979, "optical_mass_by_axis": {"across c": 0.896, "along c": 1.2}, "unscreened_plasma_energy_eV": 0.973, "states_at_the_fermi_level_per_eV_cm3": 3.8e+21}, "rigid_bands'_change_with_spin_orbit_coupling": {"fermi_level's_depth_eV": 0.0, "optical_mass_percent": 0}}, "band_at_the_fermi_surface": {"slope_over_the_undoped_band's": 0.93, "at_each_pair_of_k_points": [0.93, 0.93, 0.93, 0.93], "with_only_the_seven_nearest_put_down_to_the_array": 0.88, "with_the_array's_own_slowing": 0.84, "weight_kept_percent": 79, "on_the_dopant_percent": 5.4, "mostly_in_its_shell": "d", "on_the_replaced_atom_when_undoped_percent": 3.2}}, "TASK, a meta-GGA made for band gaps": {"k_mesh": "5×5×5, through Γ", "spin": "It was run without spin.", "outcome": "Each dopant gives 1 free hole to the host's valence band, or 6.7×10²⁰ cm⁻³.", "undoped_gap_eV": 1.223, "gap_change_eV": -0.04, "conduction_edge": {"shift_eV": 0.031, "weight_kept_percent": 96, "on_the_dopant_percent": 0.3}, "valence_edge": {"shift_eV": 0.071, "weight_kept_percent": 95, "on_the_dopant_percent": 2.8}, "next_valleys": [{"band": "conduction", "at": "0.25 of the way from K to H", "from_the_edge_when_undoped_eV": 0.032, "change_eV": 0.018}, {"band": "valence", "at": "K", "from_the_edge_when_undoped_eV": 0.33, "change_eV": -0.077}], "free_holes": {"with_the_dopant": {"fermi_level_below_the_valence_edge_eV": 0.253, "fermi_level_below_the_conduction_edge_eV": 1.435, "optical_mass_in_electron_masses": 1.01, "unscreened_plasma_energy_eV": 0.957}, "undoped_in_a_uniform_background": {"gap_change_eV": 0.006, "fermi_level_below_the_valence_edge_eV": 0.304, "optical_mass_in_electron_masses": 0.93, "unscreened_plasma_energy_eV": 0.999}, "undoped_with_rigid_bands": {"fermi_level_below_the_valence_edge_eV": 0.305, "optical_mass_in_electron_masses": 0.927, "optical_mass_by_axis": {"across c": 0.854, "along c": 1.12}, "unscreened_plasma_energy_eV": 1.0, "states_at_the_fermi_level_per_eV_cm3": 3.7e+21}}, "band_at_the_fermi_surface": {"slope_over_the_undoped_band's": 0.92, "at_each_pair_of_k_points": [0.91, 0.92, 0.92, 0.92], "with_only_the_seven_nearest_put_down_to_the_array": 0.85, "with_the_array's_own_slowing": 0.81, "weight_kept_percent": 75, "on_the_dopant_percent": 5.8, "mostly_in_its_shell": "d", "on_the_replaced_atom_when_undoped_percent": 3.2}}, "LAK, a meta-GGA made for gaps and bonding": {"k_mesh": "5×5×5, through Γ", "spin": "It was run without spin.", "outcome": "Each dopant gives 1 free hole to the host's valence band, or 6.7×10²⁰ cm⁻³.", "undoped_gap_eV": 1.062, "gap_change_eV": -0.033, "conduction_edge": {"shift_eV": 0.036, "weight_kept_percent": 97, "on_the_dopant_percent": 0.3}, "valence_edge": {"shift_eV": 0.069, "weight_kept_percent": 96, "on_the_dopant_percent": 2.6}, "next_valleys": [{"band": "conduction", "at": "0.25 of the way from K to H", "from_the_edge_when_undoped_eV": 0.172, "change_eV": 0.012}, {"band": "valence", "at": "K", "from_the_edge_when_undoped_eV": 0.315, "change_eV": -0.066}], "free_holes": {"with_the_dopant": {"fermi_level_below_the_valence_edge_eV": 0.247, "fermi_level_below_the_conduction_edge_eV": 1.277, "optical_mass_in_electron_masses": 1.05, "unscreened_plasma_energy_eV": 0.941}, "undoped_in_a_uniform_background": {"gap_change_eV": 0.002, "fermi_level_below_the_valence_edge_eV": 0.293, "optical_mass_in_electron_masses": 0.969, "unscreened_plasma_energy_eV": 0.979}, "undoped_with_rigid_bands": {"fermi_level_below_the_valence_edge_eV": 0.292, "optical_mass_in_electron_masses": 0.968, "optical_mass_by_axis": {"across c": 0.896, "along c": 1.15}, "unscreened_plasma_energy_eV": 0.979, "states_at_the_fermi_level_per_eV_cm3": 3.9e+21}}, "band_at_the_fermi_surface": {"slope_over_the_undoped_band's": 0.92, "at_each_pair_of_k_points": [0.92, 0.92, 0.92, 0.92], "with_only_the_seven_nearest_put_down_to_the_array": 0.87, "with_the_array's_own_slowing": 0.83, "weight_kept_percent": 78, "on_the_dopant_percent": 5.4, "mostly_in_its_shell": "d", "on_the_replaced_atom_when_undoped_percent": 3.2}}, "agreement": "The methods agree on the number of free carriers. At the undoped lattice the gap narrows in HSE06, r²SCAN, TASK and LAK. Against the rigid bands', the optical mass changes by no more than 8% in HSE06 and r²SCAN, and rises in TASK and LAK. That difference may be due to the correction for the array, rather than to the functionals."}, "run_times": ["PBEsol relaxation of a doped cell in VASP, 6 runs (72 atoms): 546 to 1,837 s each on 16 vCPUs (AMD EPYC).", "r²SCAN+rVV10 relaxation of a doped cell in VASP, 2 runs (72 atoms): 1,138 to 2,893 s each on 32 vCPUs (AMD EPYC, Intel Xeon).", "r²SCAN bands of the doped cell in VASP (72 atoms): 906 s on 32 vCPUs (AMD EPYC).", "r²SCAN+rVV10 stress of the doped cell in VASP (72 atoms): 2,035 s on 32 vCPUs (AMD EPYC).", "r²SCAN+rVV10 stress of the undoped cell in VASP (72 atoms): 1,333 s on 32 vCPUs (AMD EPYC).", "r²SCAN bands of the undoped cell in VASP (72 atoms): 838 s on 32 vCPUs (AMD EPYC).", "r²SCAN bands of the undoped cell with carriers in a uniform background in VASP (72 atoms): 696 s on 32 vCPUs (AMD EPYC).", "TASK bands of the doped cell in VASP (72 atoms): 1,199 s on 32 vCPUs (AMD EPYC).", "TASK bands of the undoped cell in VASP (72 atoms): 1,360 s on 32 vCPUs (AMD EPYC).", "TASK bands of the undoped cell with carriers in a uniform background in VASP (72 atoms): 1,336 s on 32 vCPUs (AMD EPYC).", "LAK bands of the doped cell in VASP (72 atoms): 2,310 s on 32 vCPUs (AMD EPYC).", "LAK bands of the undoped cell in VASP (72 atoms): 1,387 s on 32 vCPUs (AMD EPYC).", "LAK bands of the undoped cell with carriers in a uniform background in VASP (72 atoms): 1,643 s on 32 vCPUs (AMD EPYC).", "HSE06 bands of the doped cell in VASP (72 atoms): 6,958 s on 32 vCPUs (Intel Xeon).", "HSE06 bands of the undoped cell in VASP (72 atoms): 7,641 s on 32 vCPUs (Intel Xeon).", "HSE06 bands of the undoped cell with carriers in a uniform background in VASP (72 atoms): 9,542 s on 32 vCPUs (AMD EPYC)."]}